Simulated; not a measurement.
{"formula": "MgAg2Al2", "space_group": "C2/m", "property": "relaxed structure and formation energy", "method": {"name": "r²SCAN", "program": "dft", "known_error": "On alloys and other crystals with few anions or none in our tests, it missed measured formation enthalpies by 0.05 eV per atom and volumes by 1.5% on average. Its competing phases and elements may have used any of our builds. Put on one zero, their energies agreed within 0.13 meV per atom in nine of ten, but about one magnetic run in fifty ended in another state."}, "notes": ["The hull is built from a list of measured and predicted phases of these elements, in the same method. Most of those were relaxed by a learned potential and then loosely by DFT, which in a few left the potential's cell as it was.", "In our tests the cohesive energies of 22 transition metals missed by 0.4 eV per atom on average, and a compound carries its elements' errors in proportion.", "The states at the Fermi level are averaged over about 0.1 eV.", "The crystal's structure is within 0.1 Å of space group Immm.", "The formation energy is relative to hcp Mg, fcc Ag and fcc Al.", "Our list of phases has no other structure of this formula, so none was compared."], "structure": {"cell": {"a": 13.247, "b": 4.469, "c": 3.013, "beta": 102.64}, "sites": [["Mg", "2a", 0, 0, 0], ["Ag", "4i", 0.3941, 0, 0.3895], ["Al", "4i", 0.2172, 0, 0.718]], "relaxed_in": "r²SCAN", "before_relaxation": {"source": "a calculated one from the Alexandria database", "space_group": "C2/m", "cell": {"a": 13.163, "b": 4.55, "c": 3.031, "beta": 99.54}, "sites": [["Mg", "2a", 0, 0, 0], ["Ag", "4i", 0.3942, 0, 0.3579], ["Al", "4i", 0.2168, 0, 0.7233]]}}, "values": {"formation_energy_eV_per_atom": -0.072, "energy_above_hull_meV_per_atom": 54, "cohesive_energy_eV_per_atom": 3.0, "band_gap_eV": 0.0, "states_at_fermi_level_per_eV_per_atom": 0.24, "unenhanced_sommerfeld_coefficient_mJ_per_K2_per_mol_of_atoms": 0.57, "density_g_per_cm3": 5.61, "volume_Å3_per_atom": 17.41, "magnetic_order": "none", "dimensions_of_bonding": 3, "is_polar": false, "nearest_neighbours_Å": {"Ag–Al": 2.66, "Mg–Ag": 3.01}, "neighbours": {"Mg": "8 Ag (4 at 3.01 and 4 at 3.04 Å), 2 Mg at 3.01 Å and 4 Al (2 at 3.17 and 2 at 3.20 Å)", "Ag": "4 Al (2 at 2.66 and 2 at 2.74 Å), 3 Ag (1 at 2.74 and 2 at 3.01 Å) and 4 Mg (2 at 3.01 and 2 at 3.04 Å)", "Al": "4 Ag (2 at 2.66 and 2 at 2.74 Å), 6 Al (2 at 2.82, 2 at 2.83 and 2 at 3.01 Å) and 2 Mg at 3.17 and 3.20 Å [anticuboctahedron]"}, "lowest_mixture_of_other_formulas": [{"formula": "MgAg2Al", "space_group": "Fm-3m", "share_of_atoms": 0.8, "formation_energy_eV_per_atom": -0.158, "structure_is_from": "the Materials Project"}, {"formula": "Al", "share_of_atoms": 0.2}], "energy_above_that_mixture_meV_per_atom": 54}, "notes_on_the_results": {"notes": ["DFT reaches this structure both by itself and after a learned potential has taken the relaxation's first steps. No distortion of lower symmetry was looked for, except any that an order of spins or orbitals brings, so the crystal may be unstable against one.", "No lower state came from starting with parallel spins."]}, "run_times": {"relaxation_and_ground_state": ["The learned potential PET-MAD, first guess at the structure, which DFT may not use (5 atoms): 11 s on 4 vCPUs (AMD EPYC).", "r²SCAN single point, 5 runs (5 atoms): from 8 s (112 k-points, spin-polarised) to 14 s (405 k-points, spin-polarised, light settings) on 4 vCPUs, summing to 54 s.", "r²SCAN relaxation, 5 runs (5 atoms): from 10 s (480 k-points, 7 steps) to 16 s (1,008 k-points, 8 steps) on 16 vCPUs (AMD EPYC), summing to 61 s.", "r²SCAN relaxation (5 atoms, 160 k-points, 5 steps): 11 s on 4 vCPUs (Intel Xeon).", "r²SCAN single point with band energies (5 atoms, 504 k-points, bands at 622 k-points): 8 s on 16 vCPUs (Intel Xeon).", "Together these used 23 vCPU-minutes."]}}